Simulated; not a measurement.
{"property": "migration barrier of a dopant or an impurity", "host": "ZrSiO4", "host_structure": "zircon-type", "guest": "Cu", "defect": "interstitial Cu", "charge": 1, "unpaired_electrons": 0, "choice_of_charge": "A rough first look in r²SCAN tried the charges +2, +1 and 0. This one was taken as the lowest of those over part of the gap. It needn't be the stable one at a given Fermi level.", "definition": "The highest point of the lowest path that was found on which the guest can travel without end in at least one direction, counted from the defect's lowest form (a form is a relaxed local minimum), at a fixed charge and spin. As for diffusion in equilibrium, the path needn't pass through that form, though a guest that starts there has to get out of it first. The guest may take a host atom's site while that atom stays beside it (within 3.3 Å for the lowest form, unless the path has a lower one, and about 4.7 Å on the way, or 0.3 Å more in the larger cell). It leaves out the energy to form the defect, and any trapping at others.", "method": "Plane-wave PAW DFT in our DFT code, on the host's r²SCAN lattice, with the supercell fixed and all atoms free. Forms were relaxed from many starts and joined by climbing-image elastic bands, in r²SCAN at 420 eV, in 96 sites with one mean-value k-point. The search then went on from its low forms and hops in 324 sites with the Γ point. In all it took 59 relaxations and 29 bands in r²SCAN. r²SCAN's barrier is from single points on the deciding structures, at 520 eV with one mean-value k-point. HSE06's adds to each of those the change from r²SCAN to HSE06 in the 96-site cell, where both relaxed the forms and the bands. HSE06 had no search of its own. The barrier has no spin polarisation. Single points at 420 eV, with the searches' k-points, then tested the lowest form and the highest saddle against r²SCAN's triplet and, if that lay under 2.5 eV above, against a start with opposite spins. Warnings about magnetism can come from those. A charged cell has a uniform background, and no correction, which would nearly cancel in a barrier. There is no zero-point, thermal, spin–orbit or added dispersion term.", "known_errors": "Against measured barriers of interstitials, r²SCAN missed 13 in covalent semiconductors, mostly silicon, by 0.11 eV on average (at worst 0.75 too low); 5 of H, Li and He in TiO₂, SnO₂ and In₂O₃ by 0.42 eV on average (at worst 1.15 too low); and 10 loosely measured ones, most in nitrides, by 0.43 eV on average (at worst 1.15 too low). HSE06 did about as well. None was of a halogen or in HfO₂, ZrO₂ or Al₂O₃, and a measured barrier can include trapping or be along a harder direction. The search can miss a lower form or path. A second one, with other random starts and twice the effort, moved 3 of 97 barriers by over 0.1 eV. VASP, on the same structures, came within 0.02 eV of 18 r²SCAN barriers of closed-shell defects in hosts with a gap, on average, and 0.11 at worst.", "migration_barrier_eV": {"r2SCAN": 0.04, "HSE06": 0.05}, "r2SCAN_barrier_is_for_travel": "along [0 0 1]", "directions": {"about": "These are r²SCAN's as relaxed, and those by extent count from form A. Directions and planes are in the conventional cell, and stand for their equivalents, which together may span more dimensions than one path does. All but the lowest had a lighter search, and so are upper bounds.", "r2SCAN_barriers_by_extent_of_travel_eV": {"along [0 0 1]": 0.04, "in all three dimensions": 2.3}}, "path": {"about": "Structures and energies here are r²SCAN's as relaxed, before the final single points, and energies count from form A. A letter stands for all of a form's copies by symmetry, and a hop may be taken either way. Up to five of the lowest forms are listed, with those on the path. Other atoms than those named may lie well off their sites.", "forms": {"A": {"r2SCAN_energy_eV": 0.0, "is": "Cu between the sites. Nearest to the guest are 4 O at 1.94 to 2.05 Å."}}, "hops": [{"hop": 1, "between": ["A", "A"], "largest_moves": "Cu by 1.5 Å", "r2SCAN_energies_along_it_eV": [0.0, 0.02, 0.04, 0.02, 0.0], "is_the_highest": true}], "a_sequence_of_hops_that_repeats": [1], "at_the_highest_saddle": "Nearest to the guest are 2 O at 1.91 Å and 2 O at 2.14 Å."}, "r2SCAN_as_relaxed_by_sites_in_the_supercell_eV": {"96": 0.05, "324": 0.04, "96, for the larger cell's form and saddle": 0.05}, "structures": {"about": "The cells are the host's r²SCAN ones. The atoms are those within 4.5 Å of the guest, in Å from it, as r²SCAN relaxed them. The saddle needn't lie beside the lowest form.", "space_group": "I4_1/amd (141)", "conventional_cell_ang": [[6.624, 0.0, 0.0], [0.0, 6.624, 0.0], [0.0, 0.0, 5.988]], "supercell_ang": [[-9.935, 9.935, 8.982], [9.935, -9.935, 8.982], [9.935, 9.935, -8.982]], "lowest_form": ["Cu 0.00 0.00 0.00", "O -0.39 1.84 0.46", "O 1.84 -0.39 -0.46", "O -0.44 -1.71 1.04", "O -1.71 -0.44 -1.04", "Si -1.73 -1.73 0.00", "Zr 1.82 1.82 0.00", "O 1.72 0.49 1.90", "O 0.49 1.72 -1.90", "Si -1.65 1.74 1.51", "Si 1.74 -1.65 -1.52", "Zr 1.77 -1.66 1.53", "Zr -1.66 1.77 -1.53", "O -1.60 0.48 2.53", "O 0.48 -1.60 -2.53", "O 1.72 -2.83 -0.41", "O -2.83 1.72 0.40", "O -2.88 -1.67 1.10", "O -1.67 -2.88 -1.11", "O 0.49 -1.61 3.39", "O -1.61 0.49 -3.40", "Zr -1.63 -1.62 3.02", "Zr -1.62 -1.63 -3.02", "Si 1.71 1.70 2.99", "Si 1.70 1.72 -2.99", "O 1.76 2.94 1.92", "O 2.94 1.76 -1.93", "O 3.84 1.72 0.42", "O 1.72 3.85 -0.42", "O -1.65 2.94 2.59", "O 2.94 -1.65 -2.60", "O 3.81 -1.62 1.08", "O -1.62 3.81 -1.09", "O 0.48 1.71 4.04", "O 1.71 0.48 -4.05"], "highest_saddle": ["Cu 0.00 0.00 0.00", "O -1.83 -0.44 0.29", "O 1.83 -0.44 -0.29", "O 0.43 1.74 1.17", "O -0.43 1.74 -1.17", "O 0.46 -1.65 1.80", "O -0.46 -1.65 -1.80", "Si -1.73 -1.71 -0.77", "Si 1.73 -1.71 0.77", "Zr -1.76 1.80 0.78", "Zr 1.76 1.80 -0.78", "O -1.66 0.48 2.64", "O 1.66 0.48 -2.64", "Si 1.67 1.70 2.24", "Si -1.67 1.70 -2.24", "Zr -1.69 -1.65 2.27", "Zr 1.69 -1.65 -2.27", "O -1.68 -2.87 0.34", "O 1.68 -2.87 -0.34", "O -2.88 1.73 -1.16", "O 2.88 1.73 1.16", "O 1.67 0.46 3.29", "O -1.67 0.46 -3.29", "O -2.91 -1.70 -1.86", "O 2.91 -1.70 1.86", "O -1.67 3.82 0.33", "O 1.67 3.82 -0.33", "O -1.69 2.92 2.68", "O 1.69 2.92 -2.68", "O -3.79 1.71 1.18", "O 3.79 1.71 -1.18", "Si -1.66 1.68 3.74", "Zr 1.67 -1.63 3.76", "Si 1.66 1.68 -3.74", "Zr -1.67 -1.63 -3.76", "O -0.44 -1.62 4.15", "O 0.44 -1.62 -4.15", "O -3.76 -1.63 1.83", "O 3.76 -1.63 -1.83"]}, "warnings_in_any_run_including_those_set_aside": {"cutoff_below_recommended": "The cutoff of 420 eV is below the recommended 500 eV.", "changed_orbitals": "An atom's p, d or f electrons moved to other orbitals or atoms between two SCF runs."}, "run_times": ["a first look at one charge, with several r²SCAN relaxations side by side, in our DFT code (97 atoms): 376 s on 16 vCPUs (AMD EPYC).", "a stretch of the search, which is many r²SCAN relaxations and elastic bands, in our DFT code, 2 runs (97 to 325 atoms): 1,814 to 2,640 s each on 16 vCPUs (AMD EPYC).", "r²SCAN single point, in our DFT code, 2 runs (97 atoms): 20 to 31 s each on 16 vCPUs (AMD EPYC).", "r²SCAN single point, at the higher cutoff and on the finer mesh, in our DFT code, 2 runs (325 atoms): 102 to 130 s each on 16 vCPUs (AMD EPYC).", "relaxations in r²SCAN and then in HSE06, in our DFT code (97 atoms): 88 s on 16 vCPUs (AMD EPYC).", "elastic bands in r²SCAN and then in HSE06, with their ends' relaxations, in our DFT code (97 atoms): 335 s on 16 vCPUs (AMD EPYC).", "HSE06 single point, in our DFT code (97 atoms): 48 s on 16 vCPUs (AMD EPYC).", "r²SCAN single points that test a closed shell against spin-polarised states, in our DFT code, 3 runs (97 to 325 atoms): 62 to 290 s each on 16 vCPUs (AMD EPYC)."]}